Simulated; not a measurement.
{"formula": "Sr2LaMoO6", "space_group": "C2/m", "property": "electronic permittivity and Born charges", "method": {"name": "HSE06 perturbation theory, with the ions held, on the structure from r²SCAN+U (U = 2.7 eV on Mo), in its magnetic order and averaged over that order's domains", "program": "dft", "known_error": "In our tests of HSE06 on 15 magnetic insulators, beside four in which it gave no value or didn't finish, the electronic permittivity was typically 6% from the measured one, and no crystal's mean error was much over 10%, except in two compounds of Eu, whose values were 20 and 51% too high, but no tested crystal had a moment on a 4d or 5d metal."}, "notes": ["The indices and the reflectance, at normal incidence, hold well below the gap and above the vibrations, and the polarisability is by Clausius and Mossotti's relation. A single permittivity is a mean over directions, and the single index and the reflectance follow from the mean electronic permittivity. The principal indices are listed lowest first, and the birefringence is their spread.", "Tensors have x along a and y in the plane of a and b, and a Born tensor is that of the atom at its site's listed position, with a row for each direction of the field. An element's sites are numbered in the structure's order.", "The structure's stability wasn't tested in HSE06.", "The remaining notes are on the crystal's structure and ground state.", "The gap in r²SCAN+U may be too narrow, but a U on Mo or W can also open a gap in a crystal that is really a metal.", "r²SCAN+U can choose the wrong magnetic order, or give one to a crystal that really has none.", "A U can give moments to a compound with one d electron that really has none, as it does the metal SrVO₃, and VO₂, whose ions really pair."], "caution": "Some of these results are doubtful; see the notes after them.", "values": {"electronic_permittivity": 4.36, "refractive_index": 2.09, "principal_refractive_indices": [2.072, 2.093, 2.101], "birefringence": 0.03, "reflectance_below_the_gap": 0.124, "electronic_polarisability_Å3_per_formula_unit": 19.0, "electronic_permittivity_tensor": [[4.29, 0, 0.01], [0, 4.38, 0], [0.01, 0, 4.42]], "born_charges_e": [{"site": "Sr", "mean": 2.49, "tensor": [[2.48, 0, 0.06], [0, 2.52, 0], [-0.09, 0, 2.49]]}, {"site": "La", "mean": 4.8, "tensor": [[4.34, 0, -0.66], [0, 4.73, 0], [0.63, 0, 5.34]]}, {"site": "Mo", "mean": 6.71, "tensor": [[6.89, 0, 1.0], [0, 6.21, 0], [0.34, 0, 7.02]]}, {"site": "O1", "mean": -2.83, "tensor": [[-3.29, 0, -1.6], [0, -1.56, 0], [-1.53, 0, -3.64]]}, {"site": "O2", "mean": -2.71, "tensor": [[-2.4, 1.07, 0.68], [1.0, -3.21, -1.12], [0.57, -1.04, -2.51]]}]}, "structure": {"cell": {"a": 10.136, "b": 5.989, "c": 6.01, "beta": 124.53}, "sites": [["Sr", "4i", 0.2452, 0, 0.7202], ["La", "2a", 0, 0, 0], ["Mo", "2d", 0, 0.5, 0.5], ["O", "4i", 0.285, 0, 0.1799], ["O", "8j", 0.0621, 0.2646, 0.3349]], "relaxed_in": "r²SCAN+U (U = 2.7 eV on Mo)", "starting_structure": "a calculated one from the Alexandria database"}, "ground_state": {"method": "r²SCAN+U", "program": "dft", "energy_above_hull_meV_per_atom": 56, "magnetic_order": "antiferromagnetic"}, "notes_on_the_results": {"notes": ["Where the gap without exact exchange is narrow or closed, as it is here, HSE06's electronic permittivity can be far off.", "The remaining notes are on the crystal's structure and ground state.", "Another structure of this formula, one built by analogy with a form of Sr₂GdMoO₆, in space group P2_1/c, lies 9 meV per atom below the crystal."]}, "run_times": {"this_property": ["HSE06 single point (20 atoms, 36 k-points, spin-polarised): 15 min on 16 vCPUs (Intel Xeon).", "HSE06 DFPT permittivity and Born charges with their ground state (20 atoms, 36 k-points, further k-points of its own for the field's response, spin-polarised): 15 min on 32 vCPUs (Intel Xeon).", "Together these used 12 vCPU-hours."]}}